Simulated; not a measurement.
{"material": "amorphous SiO₂/largely crystalline HfO₂ with an oxide layer of 75% Tc and 25% Ba", "family": "dipole layers between amorphous silica and largely crystalline hafnia", "design": {"dopant": "Tc", "codopant": "Ba", "share": 25}, "added_cations_1e14_per_cm2": {"Ba": 1.81, "Tc": 5.44}, "method": "Learned potentials made this structure. NEP89 quenched the two films, and PET-MAD relaxed them, and then, with every mass set to 25 u, melted the middle of the stack at 5000 K, held it at 3200 K for 4.5 ps, cooled it to 1400 K in 9 ps and then to 100 K, and relaxed it. r²SCAN at 500 eV (PAW, Γ point, dipole correction) then relaxed it for up to 12 steps, towards 0.12 eV/Å. Atoms tagged 0 stayed where the potentials put them, and those tagged 2 moved as one body. The undoped stacks' and crystalline oxides' values were calculated beforehand in the DFT code, with the same PAW files. A threshold shift is the vacuum step of a blank, which is the same stack with a layer of HfO₂, less this stack's. In trials with Tc alone, no chain of bonds joined the silica to the hafnia in 8 of 11 cells. The shift of such a cell is that of two separate faces with the oxide between them, and not of a bonded gate stack.", "check_against_measurements": "This method missed its check: for six elements, differences between mean shifts were 0.32 V off, where 0.25 was allowed and predicting no change gives 0.44. That supports a large change's direction, and not its size. The other quantities are unchecked. No measured shift was compared for Ba. No measured shift was compared for Tc.", "limits": "There is no silicon channel, gate metal or fixed charge, and the layer was put at the interface by hand. The potentials have no explicit long-range electrostatics. PET-MAD's energies favour large dipoles more than r²SCAN's do, so it probably exaggerates differences between layers. The slab's free faces can set its gap. The melt's height is fixed by an assumed volume for each oxide, which the added thickness mostly repeats.", "note": "This is one small glass. Its step scatters from glass to glass by 0.6 to 1.2 V, depending on the layer, so only the mean of many is a prediction. A state's shares are as the DFT code divides it among the atoms, and another division would give other shares.", "zero_of_the_shifts": "The blank only adds HfO₂ to HfO₂, which should shift nothing, yet its vacuum step lies 0.26 ± 0.05 V from that of the stack with no layer, for an unknown cause. So the zero of these shifts is unsure by about that much, and those from the blank were mostly more negative than the measured ones.", "r2SCAN": {"vacuum_step_hafnia_less_silica_eV": -0.904, "slab_gap_eV": 1.807, "highest_filled_state_shares": {"O": 0.95, "Si": 0.0, "Hf": 0.05, "Tc": 0.0, "Ba": 0.0}, "lowest_empty_state_shares": {"O": 0.5, "Si": 0.0, "Hf": 0.02, "Tc": 0.48, "Ba": 0.0}, "threshold_shift_V": -0.187, "largest_force_left_eV_per_angstrom": 0.316, "dopants": {"Ba": {"effective_coordination_number": 7.22, "oxygen_bond_angstrom": 2.752, "share_of_its_oxygens_on_Si": 0.18, "share_of_its_oxygens_on_Hf": 0.24}, "Tc": {"effective_coordination_number": 3.95, "oxygen_bond_angstrom": 1.72, "share_of_its_oxygens_on_Si": 0.0, "share_of_its_oxygens_on_Hf": 0.33}}, "Si_O_Si_bridges": 48, "oxygens_on_one_Si": 0, "O_O_bonds": 0}, "structure_from_the_learned_potentials": {"cell_angstrom": [10.5, 10.5, 32.0], "elements": "O O O Si O O Si Si O O O O O O Si O O Si Si O O O Si O O Si Si Si Si O O O Si Si O O O O O O O O O Si O Si O O O O O O Si Si Si O Si O Si O Si O O Si O Si Si O O O O O O O Hf Hf O O O Hf O O O Hf O Hf Hf O O O O Hf O Hf O O Hf O Hf O Hf O O Hf O Hf O O O O O O Hf O O O O Hf Hf Hf O O O O O Hf O Hf O O O Hf Hf Hf O O Hf O Hf O O O O O O O O O Tc O O Tc O O Tc Ba O O Ba Tc O O O O Tc O O O O O O O Tc O O", "tags": "0101010001001100011110011111000000101000011100110011001110000000111100112121111221111222211111112111122221221222211122112221111212112112212211211111111111111111111111111111111", "positions_angstrom": [[1.491, 1.993, 8.874], [2.272, 4.13, 10.283], [9.067, 2.102, 5.368], [4.616, 9.29, 11.746], [9.126, 8.83, 7.525], [2.659, 5.714, 12.292], [10.117, 4.784, 8.249], [3.852, 3.66, 6.537], [1.049, 8.034, 7.592], [4.746, 8.821, 10.215], [8.272, 7.332, 5.525], [5.706, 0.946, 8.095], [7.366, 2.139, 9.813], [0.371, 10.103, 9.12], [5.2, 6.271, 7.151], [8.322, 10.027, 5.33], [3.523, 3.583, 8.097], [0.709, 0.973, 9.881], [2.098, 4.227, 11.892], [0.517, 4.222, 12.235], [8.784, 8.814, 11.8], [2.605, 4.09, 5.624], [10.39, 8.672, 8.528], [1.679, 0.731, 11.18], [9.253, 6.192, 11.794], [8.431, 2.082, 11.043], [7.579, 9.862, 11.476], [9.696, 4.676, 11.416], [1.323, 4.971, 5.999], [8.034, 4.657, 5.722], [4.728, 7.453, 6.145], [4.507, 6.543, 8.599], [7.152, 0.854, 8.846], [3.943, 8.838, 6.441], [2.605, 7.39, 10.181], [4.949, 4.838, 6.447], [10.037, 4.692, 9.829], [9.481, 3.463, 7.545], [6.614, 1.457, 5.649], [8.233, 0.871, 7.627], [0.058, 4.29, 5.259], [7.338, 10.06, 9.858], [2.8, 2.833, 12.473], [3.832, 7.875, 9.244], [1.112, 4.947, 7.627], [1.286, 8.006, 5.98], [9.867, 1.659, 10.434], [3.749, 1.987, 10.196], [4.82, 10.1, 6.014], [6.773, 6.34, 7.412], [8.545, 3.558, 11.689], [10.034, 7.727, 9.78], [9.26, 3.594, 5.928], [5.319, 1.043, 6.504], [2.757, 2.936, 9.31], [3.576, 8.235, 12.459], [3.083, 1.464, 11.584], [9.29, 6.03, 7.61], [9.034, 8.709, 5.901], [0.013, 8.662, 5.251], [8.076, 6.075, 6.528], [2.578, 8.879, 5.591], [1.52, 6.485, 5.502], [8.101, 0.973, 6.004], [6.19, 9.359, 12.251], [2.399, 7.259, 11.806], [9.864, 7.648, 11.39], [0.861, 7.767, 12.057], [3.565, 8.89, 8.02], [4.25, 2.17, 6.108], [4.067, 0.292, 12.17], [7.95, 0.861, 12.038], [6.925, 5.372, 26.042], [0.318, 1.877, 23.996], [4.213, 5.609, 26.142], [4.366, 5.404, 22.238], [5.406, 7.206, 21.857], [5.34, 9.879, 20.474], [7.21, 8.487, 19.234], [4.329, 1.707, 26.182], [8.237, 0.258, 26.184], [8.398, 7.243, 21.33], [0.419, 5.049, 21.332], [6.742, 6.867, 20.31], [2.82, 6.442, 23.065], [6.994, 7.3, 25.356], [1.431, 3.565, 24.573], [5.291, 7.322, 26.575], [0.01, 3.49, 26.161], [4.526, 7.772, 18.744], [6.625, 3.647, 16.671], [10.234, 1.831, 19.002], [3.053, 8.473, 21.3], [9.572, 0.867, 22.376], [8.288, 1.379, 23.807], [9.578, 0.037, 18.826], [9.587, 9.08, 25.977], [8.095, 4.269, 22.394], [1.961, 3.538, 20.901], [3.542, 2.259, 16.842], [5.036, 1.883, 21.681], [8.053, 8.058, 26.749], [8.34, 6.182, 24.211], [9.203, 5.109, 25.736], [5.72, 1.956, 24.749], [1.652, 6.919, 21.34], [2.743, 2.116, 25.1], [4.923, 5.396, 24.327], [8.683, 9.999, 21.399], [2.359, 5.022, 25.579], [3.008, 10.499, 26.341], [8.512, 9.013, 24.267], [6.415, 3.878, 24.594], [6.091, 4.96, 20.472], [3.353, 9.44, 24.029], [2.404, 3.622, 22.801], [10.286, 6.769, 26.222], [4.202, 8.936, 25.811], [7.787, 3.578, 20.523], [4.647, 9.194, 22.488], [4.66, 3.657, 26.656], [5.521, 0.017, 26.302], [8.048, 3.296, 25.64], [0.938, 3.75, 18.989], [8.908, 3.288, 18.737], [9.384, 5.872, 22.471], [3.03, 5.39, 20.675], [9.414, 1.801, 25.518], [3.518, 0.455, 21.889], [0.235, 0.352, 26.129], [10.038, 5.21, 17.099], [1.91, 10.149, 20.919], [6.857, 0.116, 24.676], [9.129, 8.929, 19.841], [3.036, 5.776, 16.876], [2.906, 7.35, 26.037], [1.716, 0.22, 24.608], [1.596, 8.146, 17.297], [1.322, 6.827, 24.83], [5.827, 8.771, 24.408], [0.893, 10.398, 22.649], [0.04, 5.045, 24.154], [0.864, 8.796, 24.945], [5.906, 0.266, 22.786], [9.382, 2.249, 20.984], [0.767, 1.642, 17.165], [6.853, 8.622, 16.345], [5.355, 10.316, 17.678], [4.63, 9.464, 18.948], [0.794, 6.362, 19.18], [1.278, 1.55, 20.354], [2.499, 7.271, 16.167], [8.702, 5.5, 19.654], [5.859, 2.429, 14.248], [7.643, 7.312, 17.096], [5.214, 10.353, 15.008], [3.017, 10.126, 19.012], [5.356, 3.581, 22.743], [4.644, 4.305, 18.293], [2.052, 2.026, 16.014], [1.526, 6.934, 14.826], [9.181, 7.733, 17.811], [0.604, 8.59, 20.448], [2.34, 0.76, 14.904], [10.206, 5.098, 18.742], [0.407, 7.213, 22.882], [3.853, 8.244, 15.677], [1.652, 3.428, 15.185], [6.613, 6.268, 18.108], [7.503, 1.076, 15.911], [3.765, 2.842, 20.43], [8.01, 6.316, 15.803], [7.168, 2.669, 15.354], [6.505, 2.128, 20.427], [8.532, 3.335, 14.616]]}, "structure_after_r2SCAN": {"cell_angstrom": [10.5, 10.5, 32.0], "elements": "O O O Si O O Si Si O O O O O O Si O O Si Si O O O Si O O Si Si Si Si O O O Si Si O O O O O O O O O Si O Si O O O O O O Si Si Si O Si O Si O Si O O Si O Si Si O O O O O O O Hf Hf O O O Hf O O O Hf O Hf Hf O O O O Hf O Hf O O Hf O Hf O Hf O O Hf O Hf O O O O O O Hf O O O O Hf Hf Hf O O O O O Hf O Hf O O O Hf Hf Hf O O Hf O Hf O O O O O O O O O Tc O O Tc O O Tc Ba O O Ba Tc O O O O Tc O O O O O O O Tc O O", "tags": "0101010001001100011110011111000000101000011100110011001110000000111100112121111221111222211111112111122221221222211122112221111212112112212211211111111111111111111111111111111", "positions_angstrom": [[1.491, 1.993, 8.874], [2.277, 4.137, 10.28], [9.067, 2.102, 5.368], [4.633, 9.292, 11.795], [9.126, 8.83, 7.525], [2.664, 5.73, 12.275], [10.117, 4.784, 8.249], [3.852, 3.66, 6.537], [1.049, 8.034, 7.592], [4.75, 8.83, 10.242], [8.272, 7.332, 5.525], [5.706, 0.946, 8.095], [7.372, 2.138, 9.812], [0.385, 10.096, 9.116], [5.2, 6.271, 7.151], [8.322, 10.027, 5.33], [3.523, 3.583, 8.097], [0.726, 0.961, 9.88], [2.118, 4.238, 11.893], [0.532, 4.219, 12.222], [8.814, 8.833, 11.783], [2.605, 4.09, 5.624], [10.39, 8.672, 8.528], [1.706, 0.72, 11.168], [9.246, 6.194, 11.765], [8.445, 2.076, 11.031], [7.594, 9.85, 11.454], [9.701, 4.676, 11.426], [1.323, 4.971, 5.999], [8.034, 4.657, 5.722], [4.728, 7.453, 6.145], [4.507, 6.543, 8.599], [7.152, 0.854, 8.846], [3.943, 8.838, 6.441], [2.601, 7.403, 10.164], [4.949, 4.838, 6.447], [10.026, 4.671, 9.829], [9.481, 3.463, 7.545], [6.614, 1.457, 5.649], [8.233, 0.871, 7.627], [0.058, 4.29, 5.259], [7.362, 10.061, 9.844], [2.817, 2.832, 12.449], [3.848, 7.888, 9.257], [1.112, 4.947, 7.627], [1.286, 8.006, 5.98], [9.871, 1.616, 10.444], [3.758, 1.993, 10.179], [4.82, 10.1, 6.014], [6.773, 6.34, 7.412], [8.564, 3.536, 11.702], [10.029, 7.723, 9.77], [9.26, 3.594, 5.928], [5.319, 1.043, 6.504], [2.755, 2.943, 9.311], [3.578, 8.23, 12.436], [3.106, 1.462, 11.569], [9.29, 6.03, 7.61], [9.034, 8.709, 5.901], [0.013, 8.662, 5.251], [8.076, 6.075, 6.528], [2.578, 8.879, 5.591], [1.52, 6.485, 5.502], [8.101, 0.973, 6.004], [6.226, 9.372, 12.239], [2.405, 7.271, 11.79], [9.874, 7.644, 11.379], [0.862, 7.755, 12.042], [3.565, 8.89, 8.02], [4.25, 2.17, 6.108], [4.114, 0.324, 12.159], [7.925, 0.868, 12.045], [7.787, 6.653, 26.002], [1.181, 3.168, 23.962], [5.075, 6.89, 26.102], [5.281, 6.715, 22.191], [6.293, 8.528, 21.787], [6.153, 11.2, 20.241], [8.147, 9.78, 19.193], [5.192, 2.988, 26.141], [9.099, 1.539, 26.144], [9.306, 8.515, 21.279], [1.305, 6.377, 21.226], [7.651, 8.193, 20.265], [3.742, 7.765, 23.013], [7.857, 8.581, 25.315], [2.293, 4.846, 24.532], [6.154, 8.603, 26.534], [0.873, 4.77, 26.121], [5.27, 9.074, 18.618], [7.184, 4.911, 16.599], [11.151, 3.143, 18.977], [3.934, 9.791, 21.23], [10.45, 2.19, 22.334], [9.154, 2.667, 23.765], [10.517, 1.344, 18.814], [10.45, 10.361, 25.937], [9.035, 5.558, 22.281], [2.862, 4.841, 20.854], [4.3, 3.799, 16.971], [5.94, 3.185, 21.607], [8.916, 9.339, 26.708], [9.202, 7.463, 24.17], [10.066, 6.39, 25.695], [6.582, 3.237, 24.708], [2.554, 8.218, 21.309], [3.606, 3.397, 25.059], [5.786, 6.677, 24.287], [9.584, 11.301, 21.372], [3.221, 6.303, 25.538], [3.87, 11.779, 26.301], [9.374, 10.294, 24.226], [7.277, 5.159, 24.553], [7.008, 6.278, 20.403], [4.228, 10.748, 23.976], [3.253, 4.939, 22.759], [11.149, 8.05, 26.181], [5.065, 10.217, 25.771], [8.68, 4.892, 20.419], [5.513, 10.5, 22.425], [5.523, 4.938, 26.616], [6.383, 1.298, 26.261], [8.91, 4.577, 25.6], [1.884, 5.034, 18.911], [9.829, 4.603, 18.664], [10.282, 7.161, 22.44], [3.937, 6.708, 20.634], [10.277, 3.082, 25.478], [4.414, 1.749, 21.802], [1.098, 1.633, 26.088], [10.976, 6.481, 17.02], [2.764, 11.449, 20.891], [7.719, 1.397, 24.635], [10.033, 10.24, 19.819], [3.761, 7.105, 16.588], [3.768, 8.631, 25.997], [2.579, 1.501, 24.568], [2.664, 9.653, 16.991], [2.185, 8.108, 24.79], [6.69, 10.052, 24.368], [1.763, 11.7, 22.615], [0.906, 6.323, 24.108], [1.727, 10.077, 24.904], [6.792, 1.546, 22.706], [10.266, 3.545, 20.914], [1.647, 2.876, 17.101], [7.773, 9.962, 16.331], [5.964, 11.555, 17.431], [5.321, 10.772, 18.786], [1.766, 7.661, 19.047], [2.173, 2.868, 20.35], [3.235, 8.565, 15.825], [9.641, 6.845, 19.517], [6.249, 3.559, 14.285], [8.567, 8.631, 17.045], [6.159, 11.354, 14.698], [3.722, 11.449, 18.934], [6.276, 4.882, 22.69], [5.355, 5.886, 18.269], [3.011, 3.186, 16.039], [1.996, 8.221, 14.733], [10.113, 9.048, 17.737], [1.489, 9.86, 20.423], [3.558, 1.762, 15.261], [11.154, 6.406, 18.666], [1.305, 8.496, 22.851], [4.586, 9.298, 14.987], [2.552, 4.316, 14.882], [7.511, 7.608, 18.058], [8.253, 2.437, 15.71], [4.676, 4.187, 20.399], [8.899, 7.639, 15.74], [7.644, 3.971, 15.23], [7.43, 3.418, 20.391], [8.788, 4.801, 14.301]]}, "run_times": ["melt and quench of 2 cells with the learned potential PET-MAD, 64 runs (175 atoms): 2,248 to 10,662 s each on 4 vCPUs (AMD EPYC, Intel Xeon).", "r²SCAN relaxation, 127 runs (175 atoms): 218 to 2,602 s each on 16 vCPUs (AMD EPYC, Intel Xeon).", "HSE06 single point, 2 runs (175 atoms): 895 to 1,028 s each on 16 vCPUs (AMD EPYC)."]}